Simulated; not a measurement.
{"formula": "BiMg2HfO6", "space_group": "R3", "property": "refractive index and optical absorption", "method": {"name": "r²SCAN by independent particles, moved to HSE06's gap, without excitons, local fields, phonons or spin–orbit coupling", "program": "dft", "known_error": "We have no test on magnets, and in our tests on 54 other crystals with direct gaps over 1.2 eV, it missed the refractive index measured below the gap by 3% on average."}, "notes": ["In a magnet one shift for all transitions is crude, and those within an ion's own shell, which colour many such crystals, are missing. If p, d or f levels of Bi form a band edge, spin–orbit coupling mixes them, which can shrink the spread between polarisations.", "The onsets share the error of HSE06's gap. We have no test on such magnets, and in our tests on 44 magnetic insulators of 3d metals HSE06 missed the measured gap by 0.7 eV on average.", "The remaining notes are on the crystal's structure and ground state.", "r²SCAN can choose the wrong magnetic order, or give one to a crystal that really has none."], "caution": "The crystal's structure or ground state is in some doubt; see the notes after the results.", "structure": {"cell": {"a": 5.375, "c": 14.338}, "sites": [["Bi", "3a", 0, 0, 0], ["Mg", "3a", 0, 0, 0.2128], ["Mg", "3a", 0, 0, 0.7166], ["Hf", "3a", 0, 0, 0.5047], ["O", "9b", -0.0009, 0.6914, 0.1132], ["O", "9b", 0.0615, 0.365, 0.2766]], "relaxed_in": "r²SCAN", "starting_structure": "a calculated one from the Alexandria database"}, "values": {"refractive_index_at_long_wavelengths": 2.2, "electronic_permittivity": 4.86, "refractive_index_at_589_nm": 2.4, "refractive_index_at_589_nm_by_polarisation": {"across c": 2.44, "along c": 2.31}, "birefringence_at_long_wavelengths": 0.098, "birefringence_at_589_nm": 0.133, "abbe_number": null, "onset_of_direct_absorption_at_1_per_μm_eV": 2.51, "onset_above_band_gap_eV": 1.61, "onset_of_direct_absorption_at_10_per_μm_eV": 2.76, "direct_absorption_at_589_nm_per_μm": 0, "efficiency_of_an_ideal_solar_cell_0.5_μm_thick_by_direct_absorption_percent": 3.1}, "ground_state": {"method": "r²SCAN", "program": "dft", "energy_above_hull_meV_per_atom": 77, "magnetic_order": "ferromagnetic", "kind_of_order_is_decided_in_this_method": false}, "notes_on_the_results": {"notes": ["Every transition is moved up by 0.84 eV, which makes the least direct gap 2.50 eV, as in HSE06. The band gap in HSE06 is 0.90 eV, and without a phonon or the flip of a spin nothing is absorbed between the two.", "The transition across r²SCAN's least direct gap, at Γ, is allowed: its Kane energy 2|p|²/m is 2.35 eV, as a mean over polarisations (3.5 across c and 0.00 along c). That is summed over the 2 transitions within about 0.03 eV of the lowest.", "Some polarisation reaches 1 per μm at 2.50 eV, and at 2.59 eV all of them do, a spread of 0.09 eV. By axis, it is first reached at 2.50 eV across c and 2.59 eV along c.", "Up to 10 eV, the mean ε₂, smoothed by 0.1 eV, has peaks of 4.2 at 3.0 eV, 2.9 at 5.6 eV, 2.9 at 6.0 eV and 5.6 at 8.7 eV.", "The mean index rises by 0.3749 from 656 to 486 nm, for an Abbe number of 3.7, which doesn't count, since the crystal absorbs at or near those wavelengths.", "Sunlight (AM1.5G) offers 52.1 mA/cm² above the band gap of 0.90 eV, of which a film 500 nm thick on a mirror, with no reflection at its front, absorbs 6.0 by direct transitions. With only the radiative loss of a perfect absorber with that gap, a film's efficiency would be 3.1%.", "The remaining notes are on the crystal's structure and ground state.", "The magnetic order is undecided, since the lowest states are too close to rank with confidence.", "The gap depends on the order: in r²SCAN and on the same k-points, another state, with opposed spins and no net moment, has a gap that is 0.28 eV wider.", "In r²SCAN, a gap as narrow as this crystal's is often half the real one, or less.", "By the formula's charges, its Bi has a partly filled s shell, so in the real crystal those ions may split into two valences, and have no moments. In our tests the lowest forms of BaBiO₃, SrBiO₃ and BiO₂ had two Bi sites and no moments."]}, "run_times": {"this_property": ["HSE06 single point with band energies (10 atoms, 4×4×4 k-mesh, bands at 2 k-points, spin-polarised): 53 s on 16 vCPUs (Intel Xeon).", "r²SCAN single point with independent-particle optics (10 atoms, 392 k-points, 82 bands, k·p interpolation between the k-points, spin-polarised): 35 s on 16 vCPUs (AMD EPYC).", "r²SCAN single point with independent-particle optics (10 atoms, 392 k-points, 1 k-point for the optics, 20 empty bands, spin-polarised): 31 s on 16 vCPUs (AMD EPYC).", "Together these used 32 vCPU-minutes."]}}